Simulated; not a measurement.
{"formula": "C8H13BaCoNO10", "space_group": "P-1", "property": "electric field gradients and quadrupole couplings", "method": {"name": "r²SCAN+U+rVV10 (U = 2.3 eV on Co)", "program": "dft", "known_error": "In our tests on 74 crystals, none a known magnet or with a U, 83 quadrupole couplings lay typically 10% from the measured ones, but small ones can be far off, and in four salts with nearly degenerate d orbitals Fe's Mössbauer splittings were mostly 1.6 to 3 times too large."}, "notes": ["The gradients are for atoms at rest. Vzz is the tensor's principal value of largest size. A coupling is the size of eQVzz/h, for the isotope's tabulated quadrupole moment Q (Stone, IAEA, INDC(NDS)-0833, 2021). A site's number counts its element's sites in the structure's order.", "The gradients are those of the magnetic state, whose order, uneven filling of the orbitals or slight distortion can give a site a gradient or an asymmetry that the structure's symmetry forbids. Where it makes a site's atoms differ, the largest is given. An NQR line leaves out the hyperfine field of that order, which would split it.", "Our tests had no ²H, and no ¹⁴N in a molecule. Where water or a CH₃, NH₃ or NH₄ group turns, a measured coupling is an average, and can be far smaller.", "The remaining notes are on the crystal's structure and ground state.", "In our tests on oxides, the gap in r²SCAN with a U missed measured ones by 0.5 eV on average, and was about as often too wide as too narrow.", "r²SCAN+U+rVV10 can choose the wrong magnetic order, or give one to a crystal that really has none."], "caution": "Some of these results are doubtful; see the notes after them.", "structure": {"cell": {"a": 9.278, "b": 9.501, "c": 9.546, "alpha": 61.59, "beta": 62.6, "gamma": 63.8}, "sites": [["Ba", "2i", 0.25, 0.1417, 0.0178], ["Co", "2i", 0.1844, 0.9244, 0.708], ["C", "2i", 0.0396, 0.7748, 0.3162], ["C", "2i", 0.1987, 0.6346, 0.2957], ["C", "2i", 0.2012, 0.5864, 0.9254], ["C", "2i", 0.3556, 0.5699, 0.7723], ["C", "2i", 0.3971, 0.8616, 0.3987], ["C", "2i", 0.4262, 0.8476, 0.8555], ["C", "2i", 0.4886, 0.2611, 0.4934], ["C", "2i", 0.4841, 0.2864, 0.2248], ["O", "2i", 0.0531, 0.9236, 0.2352], ["O", "2i", 0.0123, 0.1875, 0.3292], ["O", "2i", 0.1137, 0.733, 0.9275], ["O", "2i", 0.1008, 0.2524, 0.5914], ["O", "2i", 0.1304, 0.4321, 0.7366], ["O", "2i", 0.1653, 0.4568, 0.0387], ["O", "2i", 0.2678, 0.9668, 0.4595], ["O", "2i", 0.3044, 0.9688, 0.8098], ["O", "2i", 0.4386, 0.8591, 0.2561], ["O", "2i", 0.48, 0.8352, 0.9599], ["N", "2i", 0.422, 0.7146, 0.6857], ["H", "2i", 0.018, 0.4654, 0.8162], ["H", "2i", -0.0193, 0.294, 0.3408], ["H", "2i", 0.1148, 0.3842, 0.6755], ["H", "2i", 0.0922, 0.1089, 0.3922], ["H", "2i", 0.1743, 0.5141, 0.3763], ["H", "2i", 0.2511, 0.644, 0.1642], ["H", "2i", 0.2912, 0.6515, 0.3225], ["H", "2i", 0.3116, 0.5622, 0.6884], ["H", "2i", 0.3611, 0.2653, 0.3104], ["H", "2i", 0.3866, 0.2066, 0.5381], ["H", "2i", 0.4294, 0.3786, 0.5185], ["H", "2i", 0.451, 0.4517, 0.809], ["H", "2i", 0.457, 0.4073, 0.1272]], "relaxed_in": "r²SCAN+U+rVV10 (U = 2.3 eV on Co)", "starting_structure": "a measured one from the Crystallography Open Database"}, "values": {"sites": {"Ba": {"Vzz_1e21_V_per_m2": 6.81, "asymmetry": 0.37, "isotope": "137Ba", "quadrupole_coupling_size_MHz": 38.9, "highest_NQR_line_MHz": 19.9}, "Co": {"Vzz_1e21_V_per_m2": -7.6, "asymmetry": 0.13, "Vzz_axis": "at 17° to its shortest bond (to O)", "isotope": "59Co", "quadrupole_coupling_size_MHz": 77.2, "highest_NQR_line_MHz": 16.5}, "C1": {"Vzz_1e21_V_per_m2": 4.12, "asymmetry": 0.45}, "C2": {"Vzz_1e21_V_per_m2": -0.68, "asymmetry": 0.97}, "C3": {"Vzz_1e21_V_per_m2": 3.93, "asymmetry": 0.37}, "C4": {"Vzz_1e21_V_per_m2": 2.66, "asymmetry": 0.36}, "C5": {"Vzz_1e21_V_per_m2": 3.91, "asymmetry": 0.43}, "C6": {"Vzz_1e21_V_per_m2": 4.0, "asymmetry": 0.37}, "C7": {"Vzz_1e21_V_per_m2": 2.77, "asymmetry": 0.4}, "C8": {"Vzz_1e21_V_per_m2": 2.62, "asymmetry": 0.3}, "O1": {"Vzz_1e21_V_per_m2": 9.91, "asymmetry": 0.87, "isotope": "17O", "quadrupole_coupling_size_MHz": 6.13, "highest_NQR_line_MHz": 1.66}, "O2": {"Vzz_1e21_V_per_m2": -14.1, "asymmetry": 0.84, "isotope": "17O", "quadrupole_coupling_size_MHz": 8.73, "highest_NQR_line_MHz": 2.37}, "O3": {"Vzz_1e21_V_per_m2": -10.4, "asymmetry": 0.88, "isotope": "17O", "quadrupole_coupling_size_MHz": 6.46, "highest_NQR_line_MHz": 1.74}, "O4": {"Vzz_1e21_V_per_m2": -13.2, "asymmetry": 0.36, "isotope": "17O", "quadrupole_coupling_size_MHz": 8.14, "highest_NQR_line_MHz": 2.39}, "O5": {"Vzz_1e21_V_per_m2": -12.1, "asymmetry": 0.96, "isotope": "17O", "quadrupole_coupling_size_MHz": 7.51, "highest_NQR_line_MHz": 2.0}, "O6": {"Vzz_1e21_V_per_m2": -12.2, "asymmetry": 0.5, "isotope": "17O", "quadrupole_coupling_size_MHz": 7.55, "highest_NQR_line_MHz": 2.17}, "O7": {"Vzz_1e21_V_per_m2": 10.2, "asymmetry": 0.95, "isotope": "17O", "quadrupole_coupling_size_MHz": 6.29, "highest_NQR_line_MHz": 1.68}, "O8": {"Vzz_1e21_V_per_m2": -10.1, "asymmetry": 0.9, "isotope": "17O", "quadrupole_coupling_size_MHz": 6.27, "highest_NQR_line_MHz": 1.69}, "O9": {"Vzz_1e21_V_per_m2": -12.8, "asymmetry": 0.41, "isotope": "17O", "quadrupole_coupling_size_MHz": 7.93, "highest_NQR_line_MHz": 2.31}, "O10": {"Vzz_1e21_V_per_m2": -12.6, "asymmetry": 0.48, "isotope": "17O", "quadrupole_coupling_size_MHz": 7.8, "highest_NQR_line_MHz": 2.25}, "N": {"Vzz_1e21_V_per_m2": -10.2, "asymmetry": 0.03, "isotope": "14N", "quadrupole_coupling_size_MHz": 5.06, "highest_NQR_line_MHz": 3.83}, "H1": {"Vzz_1e21_V_per_m2": 3.18, "asymmetry": 0.1, "isotope": "2H", "quadrupole_coupling_size_MHz": 0.22, "highest_NQR_line_MHz": 0.17}, "H2": {"Vzz_1e21_V_per_m2": 4.12, "asymmetry": 0.1, "isotope": "2H", "quadrupole_coupling_size_MHz": 0.285, "highest_NQR_line_MHz": 0.221}, "H3": {"Vzz_1e21_V_per_m2": 3.58, "asymmetry": 0.12, "isotope": "2H", "quadrupole_coupling_size_MHz": 0.248, "highest_NQR_line_MHz": 0.193}, "H4": {"Vzz_1e21_V_per_m2": 3.41, "asymmetry": 0.13, "isotope": "2H", "quadrupole_coupling_size_MHz": 0.236, "highest_NQR_line_MHz": 0.184}, "H5": {"Vzz_1e21_V_per_m2": 2.74, "asymmetry": 0.03, "isotope": "2H", "quadrupole_coupling_size_MHz": 0.189, "highest_NQR_line_MHz": 0.144}, "H6": {"Vzz_1e21_V_per_m2": 2.85, "asymmetry": 0.04, "isotope": "2H", "quadrupole_coupling_size_MHz": 0.197, "highest_NQR_line_MHz": 0.15}, "H7": {"Vzz_1e21_V_per_m2": 2.78, "asymmetry": 0.04, "isotope": "2H", "quadrupole_coupling_size_MHz": 0.192, "highest_NQR_line_MHz": 0.146}, "H8": {"Vzz_1e21_V_per_m2": 2.61, "asymmetry": 0.06, "isotope": "2H", "quadrupole_coupling_size_MHz": 0.18, "highest_NQR_line_MHz": 0.138}, "H9": {"Vzz_1e21_V_per_m2": 2.59, "asymmetry": 0.08, "isotope": "2H", "quadrupole_coupling_size_MHz": 0.179, "highest_NQR_line_MHz": 0.138}, "H10": {"Vzz_1e21_V_per_m2": 2.56, "asymmetry": 0.09, "isotope": "2H", "quadrupole_coupling_size_MHz": 0.177, "highest_NQR_line_MHz": 0.136}, "H11": {"Vzz_1e21_V_per_m2": 2.69, "asymmetry": 0.07, "isotope": "2H", "quadrupole_coupling_size_MHz": 0.186, "highest_NQR_line_MHz": 0.143}, "H12": {"Vzz_1e21_V_per_m2": 2.58, "asymmetry": 0.08, "isotope": "2H", "quadrupole_coupling_size_MHz": 0.178, "highest_NQR_line_MHz": 0.137}, "H13": {"Vzz_1e21_V_per_m2": 2.74, "asymmetry": 0.07, "isotope": "2H", "quadrupole_coupling_size_MHz": 0.189, "highest_NQR_line_MHz": 0.146}}}, "ground_state": {"method": "r²SCAN+U+rVV10", "program": "dft", "energy_above_hull_meV_per_atom": 107, "magnetic_order": "ferromagnetic", "kind_of_order_is_decided_in_this_method": false}, "notes_on_the_results": {"notes": ["By Löwdin's projections, Co's d orbitals hold 7.24 electrons, and dxy + dx²−y² − (dxz + dyz)/2 − dz² is −0.18, with z along the axis of Vzz. These counts move charge from anions to cations, so they compare only between sites with like neighbours, and to about 0.03 electron. A positive imbalance makes Vzz more positive, but uneven p orbitals, which aren't counted, often outweigh it.", "Where the asymmetry is near 1, Vzz's sign and axis say little.", "The remaining notes are on the crystal's structure and ground state.", "The crystal's relaxation moved far from the starting structure.", "Its volume ends 8% smaller than in the measured structure from which it began.", "The lowest calculated mixture of competing phases rests on the fitted energy of Co, with which that metal's compounds are usually off by 0.1 eV for each of its atoms, and seldom by over 0.3. Alloys and other metal-rich compounds of Co are left out in r²SCAN+U+rVV10, and one of them might lower the mixture.", "The magnetic order is undecided, since the lowest states are too close to rank with confidence.", "The gap depends on the order: in r²SCAN+U+rVV10 and on the same k-points, another state, with opposed spins and no net moment, has a gap that is 0.16 eV wider.", "The electrons with a U may settle in several states, and this is the lowest that a search found in this cell."]}, "run_times": {"this_property": ["r²SCAN+U+rVV10 single point with electric field gradients (68 atoms, 4×4×4 k-mesh, spin-polarised): 3.0 min on 16 vCPUs (Intel Xeon).", "r²SCAN+U+rVV10 single point (68 atoms, 4×4×4 k-mesh, spin-polarised): 5.5 min on 16 vCPUs (Intel Xeon).", "Together these used 2.3 vCPU-hours."]}}